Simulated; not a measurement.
{"formula": "NaMg2TiF8", "space_group": "Cmmm", "property": "magnetic ground state among collinear orders", "method": {"name": "r²SCAN+U (U = 1.4 eV on Ti)", "program": "dft", "known_error": "On oxides and halides with a U in our tests, it told rightly whether a magnet has a net moment or is an antiferromagnet in 158 of 184, missed measured ordered moments by 0.3 μB on average, and gave an order to 10 of 11 that really have none. Its competing phases and elements may have used any of our builds. Put on one zero, their energies agreed within 0.13 meV per atom in nine of ten, but about one magnetic run in fifty ended in another state."}, "notes": ["The moments are spins alone, and a site's is that within a sphere whose radius is about 0.4 of its atom's shortest bond.", "In our tests on five chlorides and bromides, the gap in r²SCAN with a U was up to 1.5 eV too narrow. We have tested no fluoride, whose gap may be several eV too narrow.", "A U can give moments to a compound with one d electron that really has none, as it does the metal SrVO₃, and VO₂, whose ions really pair."], "caution": "Some of these results are doubtful; see the notes after them.", "values": {"magnetic_order": "ferromagnetic", "kind_of_order_is_decided_in_this_method": false, "net_moment_μB_per_formula_unit": 1.0, "magnetisation_T": 0.082, "site_moments_μB": {"Ti": 0.72}}, "structure": {"cell": {"a": 6.743, "b": 6.769, "c": 6.258}, "sites": [["Na", "2a", 0, 0, 0], ["Mg", "4l", 0, 0.5, 0.2441], ["Ti", "2d", 0, 0, 0.5], ["F", "4i", 0, 0.318, 0], ["F", "4j", 0, 0.3031, 0.5], ["F", "8o", 0.2075, 0, 0.2816]], "relaxed_in": "r²SCAN+U (U = 1.4 eV on Ti)", "starting_structure": "a calculated one from the Alexandria database"}, "ground_state": {"method": "r²SCAN+U", "program": "dft", "energy_above_hull_meV_per_atom": 34}, "notes_on_the_results": {"notes": ["The lowest orders that were compared lie within 1 meV per magnetic atom of each other, so in this method the crystal would order only below about 10 K, if at all, unless other pairs of spins couple more strongly.", "The magnetic order is undecided, since the lowest states are too close to rank with confidence. One of them has opposed spins and no net moment, and the values are for another.", "This is the lowest state found from seven collinear starts. With the full k-points, and relaxed only where that promised a gain, the best other state, in which the share of Ti–Ti pairs that are opposed is all at 4.78 Å and all at 6.26 Å, lies within 0.1 meV per Ti of it. The gap depends on the order: in r²SCAN+U and on the same k-points, another state, with opposed spins and no net moment, has a gap that is 0.12 eV wider.", "The electrons with a U may settle in several states, and this is the lowest that a search found in this cell."]}}